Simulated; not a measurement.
{"formula": "La2ZnTiO6", "space_group": "P2_1/c", "property": "point defect", "of": {"defect": "Ho on La's site"}, "method": {"name": "HSE06 supercell at one k-point, with the atoms held where r²SCAN left them after a search in PBEsol, and corrected for its size, with the 4f electrons of Ho held in the core, as many as Ho³⁺ has", "program": "VASP 6.6.1, with our DFT code for the band gap and the permittivities, and pydefect 0.10.1 for the correction", "known_error": "This sort of defect wasn't checked systematically, but donors' levels deeper than 0.1 eV were 0.3 eV from measured ones on average, and anion vacancies' 0.5 eV; any level at which the 4f shell of Ho gains or loses an electron is missing, and so is any charge that needs one."}, "notes": ["Charges from +2 to −2 were calculated, in a supercell of 80 atoms whose images lie 11.1 Å apart. There, at one mean-value k-point, away from Γ, VASP relaxed 17 defect structures with PBEsol, and then, with r²SCAN, the best at each charge that the defect held. A relaxation stops, often at its first step in the second functional, once it is predicted to gain under 4 meV more in the first or 8 meV in the second, and that gain is counted. One that runs out of steps may have up to 50 meV left. The size correction (after Kumagai and Oba) uses a static permittivity of 37 to 40 by axis.", "The 4f electrons of Ho are held in the core, so any band edge, level or trapping that they would bring is left out.", "An electron that might trap itself beside it wasn't sought. This Ho has no valence electron left to give once the defect's charge is 0, so at +2 the further holes are on the host's atoms. Only the nearest neighbours are listed, so longer bonds may be left out.", "The remaining notes are on the crystal's structure and ground state.", "In a wide-gap oxide of Ti, V, Nb, Ta, Mo or W, the gap in r²SCAN is typically 0 to 15% below the measured edge of absorption, by our tests."], "caution": "Some of these results are doubtful; see the notes after them.", "structure": {"cell": {"a": 5.568, "b": 5.629, "c": 9.651, "beta": 125.17}, "sites": [["La", "4e", 0.2572, 0.0387, 0.7492], ["Zn", "2a", 0, 0, 0], ["Ti", "2d", 0.5, 0, 0.5], ["O", "4e", 0.1773, 0.0205, 0.2588], ["O", "4e", 0.2628, 0.7023, 0.0421], ["O", "4e", 0.3433, 0.2192, 0.0446]], "relaxed_in": "r²SCAN", "starting_structure": "a measured one from the Crystallography Open Database"}, "values": {"host_band_gap_eV": 4.69, "stable_charges": [2, 0], "transition_levels": [{"charges": "+2/0", "above_valence_band_eV": 0.44, "below_conduction_band_eV": 4.25}]}, "ground_state": {"method": "r²SCAN", "program": "our DFT code", "energy_above_hull_meV_per_atom": 0, "magnetic_order": "none"}, "notes_on_the_results": {"notes": ["VASP then ran HSE06 on three of the defect's structures and on the perfect cell, with the atoms held. Those are the states that were stable in r²SCAN or might become so, and the hybrid hasn't tested any other charge. The valence-band top is the perfect cell's highest level, moved by r²SCAN's step from its k-point to the true top, and the gap of 4.7 eV is HSE06's by our DFT code.", "As the Fermi level rises through the gap, the defect's charge goes from +2 to 0. (+2/0) lies 0.44 eV above the valence-band top and 4.25 eV below the conduction-band bottom. It takes more than one electron at once (negative U), and there the charge +1 lies 0.53 eV higher. No negative state was found to be stable in the gap.", "Counting from the valence-band top, the study from r²SCAN's energies, in the same gap, has (+2/0) at 0.38 eV.", "At a charge of 0, it has 8 O at 2.28 to 2.83 Å, where La had 8 O at 2.40 to 2.80 Å. At a charge of +2, it has 9 O at 2.26 to 2.89 Å, where La had 8 O at 2.40 to 2.80 Å, and lies 0.5 Å off the site, and one O atom has moved 0.9 Å off its site, and two O have formed a bond of 1.52 Å.", "At a charge of +2, HSE06 leaves a force of 0.7 eV/Å, net of any in the perfect cell, on an atom, so that state might gain up to some tenths of an eV by relaxing.", "In the study in r²SCAN, the last hole at a charge of +2 is bound hardly more deeply, if at all, than one that traps itself in the perfect crystal, which gains 0.32 eV with its self-interaction avoided. So it may belong or pass to the host, and that charge may not be stable. In such a compound of Ti, HSE06's gap may be too wide as well as too narrow, and the levels' depths err with it."]}, "run_times": {"this_property": ["Our DFT code, r²SCAN single point (20 atoms, 36 k-points): 17 s on 4 vCPUs (AMD EPYC).", "Our DFT code, HSE06 single point with band energies (20 atoms, 24 k-points, bands at 5 k-points): 2.1 min on 16 vCPUs (AMD EPYC).", "Our DFT code, r²SCAN single point with band energies (20 atoms, 72 k-points, bands at 4 k-points): 25 s on 4 vCPUs (AMD EPYC).", "Our DFT code, r²SCAN DFPT Γ-point phonons, permittivity and Born charges with their ground state (20 atoms, 36 k-points, further k-points of its own for the field's response): 48 s on 16 vCPUs (AMD EPYC).", "pydefect, finite-size charge corrections, 25 runs: 2 to 4 s each on 4 vCPUs, summing to 64 s.", "Its runs, timed or not, include those on the perfect crystal, and the semilocal search for the defect's structures."]}}